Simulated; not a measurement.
{"formula": "Rb2Cu3PdF12", "space_group": "R-3m", "property": "electric field gradients and quadrupole couplings", "method": {"name": "r²SCAN+U (U = 3 eV on Cu)", "program": "dft", "known_error": "In our tests on 74 crystals, none a known magnet or with a U, 83 quadrupole couplings lay typically 10% from the measured ones, but small ones can be far off, and in four salts with nearly degenerate d orbitals Fe's Mössbauer splittings were mostly 1.6 to 3 times too large."}, "notes": ["The gradients are for atoms at rest. Vzz is the tensor's principal value of largest size. A coupling is the size of eQVzz/h, for the isotope's tabulated quadrupole moment Q (Stone, IAEA, INDC(NDS)-0833, 2021). A site's number counts its element's sites in the structure's order.", "The remaining notes are on the crystal's structure and ground state.", "In our tests on five chlorides and bromides, the gap in r²SCAN with a U was up to 1.5 eV too narrow. We have tested no fluoride, whose gap may be several eV too narrow.", "r²SCAN+U can choose the wrong magnetic order, or give one to a crystal that really has none.", "Where Cu is beyond divalent, the gap and the moments can be false: r²SCAN with a U gave both to LaCuO₃, whose films are paramagnetic metals (Wang et al., arXiv:2504.07369, 2025)."], "caution": "The crystal's structure or ground state is in some doubt; see the notes after the results.", "values": {"sites": {"Rb": {"Vzz_1e21_V_per_m2": 0.41, "asymmetry": 0.41, "isotope": "87Rb", "quadrupole_coupling_size_MHz": 1.32, "highest_NQR_line_MHz": 0.68}, "Cu": {"Vzz_1e21_V_per_m2": -21.5, "asymmetry": 0.06, "Vzz_axis": "at 88° to its shortest bond (to F)", "isotope": "63Cu", "quadrupole_coupling_size_MHz": 114, "highest_NQR_line_MHz": 57.2}, "Pd": {"Vzz_1e21_V_per_m2": null}, "F1": {"Vzz_1e21_V_per_m2": 11.4, "asymmetry": 0.51}, "F2": {"Vzz_1e21_V_per_m2": 20.9, "asymmetry": 0.11}}}, "structure": {"cell": {"a": 6.995, "c": 19.756}, "sites": [["Rb", "6c", 0, 0, 0.3926], ["Cu", "9d", 0.5, 0, 0.5], ["Pd", "3a", 0, 0, 0], ["F", "18h", 0.1325, 0.8675, 0.1891], ["F", "18h", 0.1321, 0.8679, 0.9463]], "relaxed_in": "r²SCAN+U (U = 3 eV on Cu)", "starting_structure": "a calculated one from the Alexandria database"}, "ground_state": {"method": "r²SCAN+U", "program": "dft", "energy_above_hull_meV_per_atom": 17, "magnetic_order": "antiferromagnetic"}, "notes_on_the_results": {"notes": ["In 10²¹ V/m², Vzz comes out as −1.16 (asymmetry 0.06) at Pd. That isn't given as a value, since it's what is left of large parts that cancel, on which our codes have disagreed.", "Among the atoms of Cu, Vzz lies along 3 different directions.", "By Löwdin's projections, Cu's d orbitals hold 9.14 electrons, and dxy + dx²−y² − (dxz + dyz)/2 − dz² is −0.76, with z along the axis of Vzz. These counts move charge from anions to cations, so they compare only between sites with like neighbours, and to about 0.03 electron. A positive imbalance makes Vzz more positive, but uneven p orbitals, which aren't counted, often outweigh it.", "The gradients are those of the magnetic state, whose order, uneven filling of the orbitals or slight distortion can give a site a gradient or an asymmetry that the structure's symmetry forbids. Where it makes a site's atoms differ, the largest is given. Vzz runs from +10.4 to +11.4 at F1. An NQR line leaves out the hyperfine field of that order, which would split it.", "The remaining notes are on the crystal's structure and ground state.", "In its magnetic order, a distortion shifts atoms by up to 0.03 Å, which is averaged out in the structure that is given.", "The electrons with a U may settle in several states, and this is the lowest that a search found in this cell."]}, "run_times": {"this_property": ["r²SCAN+U single point with electric field gradients (36 atoms, 100 k-points, spin-polarised): 2.1 min on 16 vCPUs (Intel Xeon).", "r²SCAN+U single point (36 atoms, 100 k-points, spin-polarised): 3.2 min on 16 vCPUs (Intel Xeon).", "Together these used 85 vCPU-minutes."]}}